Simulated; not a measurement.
{"formula": "SrMg2ZnF8", "space_group": "Cmmm", "property": "electric field gradients and quadrupole couplings", "method": {"name": "r²SCAN", "program": "dft", "known_error": "In our tests on 74 crystals, 83 quadrupole couplings of various elements lay typically 10% from the measured ones, and within 25% four times in five, though small ones can be far off."}, "notes": ["The gradients are for atoms at rest. Vzz is the tensor's principal value of largest size. A coupling is the size of eQVzz/h, for the isotope's tabulated quadrupole moment Q (Stone, IAEA, INDC(NDS)-0833, 2021). A site's number counts its element's sites in the structure's order.", "The remaining notes are on the crystal's structure and ground state.", "The gap of a halide in r²SCAN is typically 25 to 35% too narrow, by our tests."], "caution": "Some of these results are doubtful; see the notes after them.", "structure": {"cell": {"a": 6.798, "b": 7.033, "c": 6.505}, "sites": [["Sr", "2a", 0, 0, 0], ["Mg", "4l", 0, 0.5, 0.2646], ["Zn", "2d", 0, 0, 0.5], ["F", "4i", 0, 0.3326, 0], ["F", "4j", 0, 0.3049, 0.5], ["F", "8o", 0.2128, 0, 0.2849]], "relaxed_in": "r²SCAN", "starting_structure": "a calculated one from the Alexandria database"}, "values": {"sites": {"Sr": {"Vzz_1e21_V_per_m2": 6.15, "asymmetry": 0.35, "isotope": "87Sr", "quadrupole_coupling_size_MHz": 45.3, "highest_NQR_line_MHz": 7.48}, "Mg": {"Vzz_1e21_V_per_m2": 1.39, "asymmetry": 0.73, "isotope": "25Mg", "quadrupole_coupling_size_MHz": 6.68, "highest_NQR_line_MHz": 1.85}, "Zn": {"Vzz_1e21_V_per_m2": 2.89, "asymmetry": 0.82, "Vzz_axis": "along b (towards a neighbouring F)", "isotope": "67Zn", "quadrupole_coupling_size_MHz": 8.53, "highest_NQR_line_MHz": 2.32}, "F1": {"Vzz_1e21_V_per_m2": 4.46, "asymmetry": 0.15}, "F2": {"Vzz_1e21_V_per_m2": -7.21, "asymmetry": 0.55}, "F3": {"Vzz_1e21_V_per_m2": 7.35, "asymmetry": 0.2}}}, "ground_state": {"method": "r²SCAN", "program": "dft", "energy_above_hull_meV_per_atom": 92, "magnetic_order": "none"}, "notes_on_the_results": {"notes": ["Where the asymmetry is near 1, Vzz's sign and axis say little."]}, "run_times": {"this_property": ["r²SCAN single point with electric field gradients (12 atoms, 256 k-points): 9 s on 4 vCPUs (AMD EPYC)."]}}